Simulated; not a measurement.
{"material": "amorphous SiO₂/largely crystalline HfO₂ with an oxide layer of 75% Lu and 25% Sc", "family": "dipole layers between amorphous silica and largely crystalline hafnia", "design": {"dopant": "Sc", "codopant": "Lu", "share": 75}, "added_cations_1e14_per_cm2": {"Lu": 5.44, "Sc": 1.81}, "method": "Learned potentials made this structure. NEP89 quenched the two films, and PET-MAD relaxed them, and then, with every mass set to 25 u, melted the middle of the stack at 5000 K, held it at 3200 K for 4.5 ps, cooled it to 1400 K in 9 ps and then to 100 K, and relaxed it. r²SCAN at 500 eV (PAW, Γ point, dipole correction) then relaxed it for up to 12 steps, towards 0.12 eV/Å. Atoms tagged 0 stayed where the potentials put them, and those tagged 2 moved as one body. The undoped stacks' and crystalline oxides' values were calculated beforehand in the DFT code, with the same PAW files. A threshold shift is the vacuum step of a blank, which is the same stack with a layer of HfO₂, less this stack's.", "check_against_measurements": "This method missed its check: for six elements, differences between mean shifts were 0.32 V off, where 0.25 was allowed and predicting no change gives 0.44. That supports a large change's direction, and not its size. The other quantities are unchecked. No measured shift was compared for Lu. Measured with Sc alone, in other stacks: −0.05 V for a whole film of its oxide, with fixed charge taken out (Adachi et al., ECS Transactions 11(4), 157, 2007).", "limits": "There is no silicon channel, gate metal or fixed charge, and the layer was put at the interface by hand. The potentials have no explicit long-range electrostatics. PET-MAD's energies favour large dipoles more than r²SCAN's do, so it probably exaggerates differences between layers. The slab's free faces can set its gap. The melt's height is fixed by an assumed volume for each oxide, which the added thickness mostly repeats.", "note": "This is one small glass. Its step scatters from glass to glass by 0.6 to 1.2 V, depending on the layer, so only the mean of many is a prediction. A state's shares are as the DFT code divides it among the atoms, and another division would give other shares.", "zero_of_the_shifts": "The blank only adds HfO₂ to HfO₂, which should shift nothing, yet its vacuum step lies 0.26 ± 0.05 V from that of the stack with no layer, for an unknown cause. So the zero of these shifts is unsure by about that much, and those from the blank were mostly more negative than the measured ones. This layer's mean shift is negative from the blank and positive from the stack with no layer, so the calculation doesn't show which way it moves a threshold.", "threshold_shift_of_all_cells_V": {"mean": -0.256, "standard_error": 0.078, "cells": 124, "mean_from_the_stack_with_no_layer": 0.012}, "left_out_of_the_mean_because": "the gap was under 0.2 eV", "r2SCAN": {"vacuum_step_hafnia_less_silica_eV": -2.377, "slab_gap_eV": 0.112, "highest_filled_state_shares": {"Si": 0.05, "O": 0.95, "Hf": 0.0, "Lu": 0.0, "Sc": 0.0}, "lowest_empty_state_shares": {"Si": 0.0, "O": 0.45, "Hf": 0.54, "Lu": 0.0, "Sc": 0.0}, "threshold_shift_V": 0.593, "largest_force_left_eV_per_angstrom": 0.278, "dopants": {"Lu": {"effective_coordination_number": 5.6, "oxygen_bond_angstrom": 2.231, "share_of_its_oxygens_on_Si": 0.63, "share_of_its_oxygens_on_Hf": 0.48}, "Sc": {"effective_coordination_number": 4.65, "oxygen_bond_angstrom": 2.055, "share_of_its_oxygens_on_Si": 0.3, "share_of_its_oxygens_on_Hf": 0.7}}, "Si_O_Si_bridges": 39, "oxygens_on_one_Si": 18, "O_O_bonds": 0}, "structure_from_the_learned_potentials": {"cell_angstrom": [10.5, 10.5, 29.0], "elements": "Si Si Si O O Si O Si O O O O O Si O Si O Si O O O Si O O Si O O O O O Si Si Si O Si Si O Si O O O O Si O Si O O O O O Si Si O O O Si Si O O O Si O O Si O O O O O O O O O O Hf O Hf Hf Hf O O Hf O O O O O O Hf Hf O Hf Hf O O Hf Hf O O Hf Hf Hf O O O Hf O Hf O Hf Hf O O O O O Hf O O Hf O O O O O O O O O O Hf O O O O O Hf O O Hf O O O Hf Lu O O O Lu O O O Lu O Lu O Sc Sc Lu O O O O Lu", "tags": "01111111100001010101110111110010001100111110011111000000000100001001011121112222112112211221212212122121211122121112112211112121121122212122222111111111111111111111", "positions_angstrom": [[6.223, 4.49, 6.514], [6.07, 4.268, 9.58], [8.333, 2.601, 10.825], [3.703, 2.976, 12.478], [7.464, 5.734, 12.449], [1.098, 5.683, 10.81], [0.939, 4.989, 9.359], [8.879, 6.604, 11.924], [10.121, 5.615, 11.528], [4.187, 0.811, 5.864], [7.568, 8.087, 5.966], [6.368, 3.982, 8.042], [7.666, 4.291, 5.766], [5.912, 6.47, 12.428], [9.73, 7.758, 7.447], [4.971, 9.891, 11.162], [4.166, 2.169, 8.058], [7.324, 9.278, 16.113], [9.373, 4.705, 7.701], [8.549, 2.675, 12.47], [2.683, 0.445, 14.094], [1.277, 0.101, 13.279], [4.89, 8.663, 6.319], [0.154, 9.99, 14.343], [1.918, 5.796, 16.137], [6.765, 5.69, 9.709], [8.331, 7.426, 10.624], [6.457, 9.596, 10.497], [3.679, 10.112, 8.157], [10.27, 10.38, 7.174], [7.351, 10.439, 9.385], [9.988, 9.17, 8.188], [6.169, 7.696, 6.774], [6.127, 0.39, 8.339], [6.85, 7.283, 9.874], [3.803, 4.296, 11.542], [9.416, 6.224, 5.417], [9.2, 7.764, 5.912], [9.516, 3.281, 9.946], [2.209, 4.738, 11.605], [3.726, 8.903, 10.869], [9.347, 7.383, 13.23], [2.403, 8.37, 11.66], [8.571, 9.499, 8.865], [10.389, 3.931, 8.713], [5.796, 7.407, 11.136], [8.081, 1.113, 10.241], [6.868, 3.313, 10.624], [1.665, 7.184, 10.828], [7.699, 0.0, 15.126], [9.216, 4.729, 6.071], [3.746, 9.859, 6.537], [6.428, 7.874, 8.398], [5.076, 3.48, 5.909], [2.205, 9.547, 5.997], [0.645, 10.102, 5.841], [0.906, 2.618, 6.172], [0.977, 9.071, 8.808], [0.717, 1.18, 5.369], [4.496, 4.183, 10.071], [3.995, 2.358, 6.438], [5.842, 6.102, 6.476], [2.51, 2.918, 6.046], [4.596, 0.791, 8.82], [4.543, 0.819, 10.435], [0.59, 2.769, 7.792], [10.373, 3.712, 5.495], [1.436, 9.655, 11.988], [10.183, 8.895, 5.146], [1.624, 4.958, 14.802], [5.09, 10.169, 12.76], [4.77, 5.348, 12.31], [9.818, 4.58, 22.032], [0.34, 2.311, 15.354], [7.926, 4.143, 17.316], [4.73, 5.359, 20.148], [1.069, 0.445, 22.325], [6.318, 8.353, 23.422], [2.814, 3.106, 23.424], [6.318, 9.827, 22.033], [3.678, 3.057, 19.4], [9.894, 9.972, 19.595], [6.318, 1.854, 21.839], [1.17, 0.286, 20.166], [4.726, 0.732, 20.3], [4.566, 1.81, 23.797], [1.068, 1.815, 23.797], [3.531, 2.827, 15.246], [5.61, 2.893, 19.991], [9.818, 3.108, 23.424], [2.819, 9.83, 22.038], [9.788, 6.214, 19.071], [6.315, 3.105, 23.424], [0.685, 6.752, 16.509], [1.068, 7.063, 23.798], [9.821, 8.357, 23.426], [4.124, 7.981, 17.458], [2.818, 1.857, 21.839], [7.156, 10.108, 17.503], [4.568, 0.443, 22.324], [4.566, 5.691, 22.317], [6.201, 10.148, 19.347], [6.321, 7.103, 21.835], [6.237, 1.599, 18.585], [8.064, 1.81, 23.795], [4.416, 4.438, 16.088], [8.026, 6.15, 17.77], [2.873, 1.08, 19.443], [8.069, 7.06, 23.791], [1.067, 5.696, 22.321], [6.398, 6.258, 19.3], [1.064, 4.257, 23.851], [8.156, 4.8, 15.369], [8.001, 10.416, 20.174], [5.442, 6.038, 17.388], [4.566, 4.251, 23.845], [0.054, 2.305, 17.292], [9.838, 4.103, 18.068], [9.824, 1.859, 21.84], [2.819, 8.355, 23.424], [3.436, 6.467, 15.925], [9.989, 8.149, 18.954], [0.987, 5.503, 20.019], [3.054, 9.015, 16.061], [8.066, 4.252, 23.846], [9.946, 0.588, 18.024], [9.82, 9.83, 22.037], [5.727, 8.204, 18.972], [2.43, 4.695, 17.346], [6.317, 4.577, 22.032], [2.82, 5.179, 19.33], [5.86, 8.492, 16.045], [4.569, 7.058, 23.791], [2.817, 7.106, 21.837], [9.829, 7.109, 21.838], [4.961, 0.56, 15.661], [8.067, 5.692, 22.32], [2.998, 7.013, 18.683], [2.815, 4.579, 22.036], [8.068, 0.441, 22.324], [4.57, 9.5, 23.849], [8.067, 9.502, 23.85], [1.07, 9.505, 23.854], [6.614, 1.458, 16.434], [9.28, 1.342, 14.181], [6.869, 4.138, 19.129], [5.88, 7.367, 13.754], [0.606, 1.529, 12.885], [6.818, 6.532, 15.626], [8.197, 6.055, 20.229], [1.979, 1.63, 17.701], [8.503, 2.292, 16.577], [4.742, 1.579, 13.718], [8.408, 8.11, 15.919], [4.271, 8.748, 14.273], [3.805, 10.179, 18.218], [7.308, 3.99, 13.768], [3.088, 0.478, 16.317], [1.843, 3.125, 13.879], [5.65, 4.915, 14.664], [5.968, 3.372, 16.804], [2.831, 7.84, 13.127], [6.676, 2.244, 14.403], [10.278, 7.964, 14.952]]}, "structure_after_r2SCAN": {"cell_angstrom": [10.5, 10.5, 29.0], "elements": "Si Si Si O O Si O Si O O O O O Si O Si O Si O O O Si O O Si O O O O O Si Si Si O Si Si O Si O O O O Si O Si O O O O O Si Si O O O Si Si O O O Si O O Si O O O O O O O O O O Hf O Hf Hf Hf O O Hf O O O O O O Hf Hf O Hf Hf O O Hf Hf O O Hf Hf Hf O O O Hf O Hf O Hf Hf O O O O O Hf O O Hf O O O O O O O O O O Hf O O O O O Hf O O Hf O O O Hf Lu O O O Lu O O O Lu O Lu O Sc Sc Lu O O O O Lu", "tags": "01111111100001010101110111110010001100111110011111000000000100001001011121112222112112211221212212122121211122121112112211112121121122212122222111111111111111111111", "positions_angstrom": [[6.223, 4.49, 6.514], [6.218, 4.358, 9.564], [8.366, 2.606, 10.785], [3.9, 3.147, 12.292], [7.511, 5.917, 12.349], [1.093, 5.745, 10.749], [0.939, 5.008, 9.333], [8.944, 6.756, 11.829], [10.134, 5.682, 11.497], [4.187, 0.811, 5.864], [7.568, 8.087, 5.966], [6.368, 3.982, 8.042], [7.666, 4.291, 5.766], [5.928, 6.59, 12.311], [9.73, 7.758, 7.447], [5.023, 9.93, 11.233], [4.166, 2.169, 8.058], [7.651, 9.53, 15.82], [9.373, 4.705, 7.701], [8.696, 2.756, 12.384], [2.848, 0.668, 13.827], [1.431, 0.434, 12.998], [4.89, 8.663, 6.319], [0.315, 10.272, 14.046], [2.252, 6.104, 15.92], [7.155, 5.65, 9.604], [8.418, 7.572, 10.542], [6.46, 9.632, 10.524], [3.679, 10.112, 8.157], [10.27, 10.38, 7.174], [7.358, 10.431, 9.376], [9.988, 9.17, 8.188], [6.169, 7.696, 6.774], [6.127, 0.39, 8.339], [7.002, 7.24, 9.76], [3.866, 4.511, 11.442], [9.416, 6.224, 5.417], [9.2, 7.764, 5.912], [9.531, 3.292, 9.925], [2.236, 4.821, 11.539], [3.793, 8.817, 11.355], [9.415, 7.582, 13.092], [2.156, 8.569, 11.559], [8.571, 9.499, 8.865], [10.389, 3.931, 8.713], [5.833, 7.304, 10.888], [8.063, 1.132, 10.231], [6.896, 3.36, 10.665], [1.659, 7.246, 10.787], [7.916, 0.285, 14.845], [9.216, 4.729, 6.071], [3.746, 9.859, 6.537], [6.428, 7.874, 8.398], [5.076, 3.48, 5.909], [2.205, 9.547, 5.997], [0.645, 10.102, 5.841], [0.906, 2.618, 6.172], [0.977, 9.071, 8.808], [0.717, 1.18, 5.369], [4.646, 4.484, 10.024], [3.995, 2.358, 6.438], [5.842, 6.102, 6.476], [2.51, 2.918, 6.046], [4.596, 0.791, 8.82], [4.468, 0.761, 10.439], [0.59, 2.769, 7.792], [10.373, 3.712, 5.495], [1.494, 10.055, 11.63], [10.183, 8.895, 5.146], [1.795, 5.3, 14.607], [5.253, 10.275, 12.792], [4.605, 5.659, 12.314], [10.32, 4.797, 21.695], [0.8, 2.456, 15.196], [8.304, 4.412, 16.973], [5.214, 5.667, 19.849], [1.57, 0.662, 21.988], [6.819, 8.57, 23.085], [3.315, 3.324, 23.087], [6.819, 10.044, 21.695], [4.186, 3.344, 19.087], [10.392, 10.201, 19.296], [6.819, 2.072, 21.502], [1.646, 0.535, 19.864], [5.197, 0.957, 19.975], [5.067, 2.027, 23.46], [1.569, 2.032, 23.46], [3.787, 3.127, 15.018], [6.088, 3.182, 19.684], [10.319, 3.326, 23.087], [3.32, 10.047, 21.701], [10.27, 6.462, 18.607], [6.816, 3.323, 23.086], [0.985, 6.965, 16.453], [1.569, 7.28, 23.46], [10.322, 8.575, 23.089], [4.486, 8.436, 17.191], [3.32, 2.074, 21.502], [7.551, 10.359, 17.224], [5.069, 0.66, 21.986], [5.067, 5.909, 21.98], [6.723, 10.406, 19.09], [6.822, 7.321, 21.498], [6.746, 1.868, 18.33], [8.565, 2.027, 23.458], [4.782, 4.687, 15.863], [8.428, 6.415, 17.413], [3.332, 1.38, 19.169], [8.57, 7.277, 23.454], [1.568, 5.914, 21.984], [6.874, 6.552, 18.948], [1.565, 4.474, 23.513], [8.469, 5.05, 15.047], [8.518, 10.682, 19.875], [5.829, 6.286, 17.064], [5.068, 4.468, 23.508], [0.406, 2.548, 17.076], [10.206, 4.355, 17.763], [10.325, 2.076, 21.503], [3.32, 8.573, 23.087], [3.706, 6.86, 15.562], [10.446, 8.404, 18.662], [1.444, 5.765, 19.684], [3.263, 9.346, 15.817], [8.567, 4.47, 23.509], [10.362, 0.779, 17.706], [10.322, 10.047, 21.7], [6.162, 8.508, 18.704], [2.902, 5.036, 17.076], [6.818, 4.794, 21.695], [3.304, 5.538, 19.038], [6.178, 8.771, 15.813], [5.07, 7.275, 23.454], [3.318, 7.324, 21.5], [10.33, 7.326, 21.501], [5.152, 0.947, 15.593], [8.568, 5.909, 21.982], [3.447, 7.36, 18.405], [3.316, 4.796, 21.698], [8.569, 0.659, 21.987], [5.071, 9.717, 23.512], [8.568, 9.719, 23.512], [1.571, 9.722, 23.517], [6.9, 1.699, 16.183], [9.542, 1.596, 14.091], [7.303, 4.429, 18.812], [5.902, 7.617, 13.528], [0.807, 1.893, 12.689], [7.145, 6.835, 15.273], [8.696, 6.312, 19.862], [2.339, 2.005, 17.524], [8.872, 2.542, 16.222], [4.94, 1.748, 13.538], [8.753, 8.4, 15.589], [4.056, 8.703, 13.95], [4.092, 10.438, 17.947], [7.539, 4.158, 13.547], [3.249, 0.836, 16.024], [2.082, 3.441, 13.686], [5.94, 5.174, 14.388], [6.316, 3.635, 16.566], [2.09, 8.162, 13.203], [6.814, 2.487, 14.215], [10.738, 8.153, 14.57]]}, "run_times": ["melt and quench of 2 cells with the learned potential PET-MAD, 64 runs (164 atoms): 2,024 to 5,140 s each on 4 vCPUs (AMD EPYC, Intel Xeon).", "r²SCAN relaxation, 128 runs (164 atoms): 130 to 1,020 s each on 16 vCPUs (AMD EPYC, Intel Xeon).", "HSE06 single point, 4 runs (164 atoms): 425 to 596 s each on 16 vCPUs (AMD EPYC)."]}